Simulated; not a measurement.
{"series": "Core levels of the products of the adsorption of F2 on TiN(111)", "what_changes": "how the surface is ended", "about": "These values are gathered from the members' own records, and the series may have further members that aren't given here. A pair of members is compared in the methods that have both. The methods disagree on it if two put it in opposite orders, each by more than any stated margin, and it's otherwise too close to tell if one is within that margin. Signs are counted likewise. A percentage is null where the mean size is within the margin. Agreement between methods doesn't show that they're right.", "quantities": [{"quantity": "F 1s binding energy from the Fermi level, in eV", "methods_and_checks": ["Plane-wave PAW DFT in VASP 6.6.1, as the difference of total energies with and without a core hole, corrected on a surface for the hole's periodic images. Each functional takes the same structure, which r²SCAN+rVV10 in our DFT code relaxed, mostly from a learned potential's proposal. Each element's binding energies are tied to one measured line, so the functionals' agreement on their size shows little, and it's their changes between members that test them. The runs have a frozen core, and on our test molecules r²SCAN's 2p shifts of Al, Si, P and S were on average 6 to 7% larger than all-electron PySCF's, by up to 0.6 eV, and some metals' were off by as large a share or more. A small shift whose initial- and final-state parts nearly cancel can be off by a larger one. A member with unlike atoms of an element gives the sort that its note names. Unless the quantity names an element, that atom can be of another element from one member to the next, as the one that binds comes first. Outside metals each face has its own zero, its vacuum level, so a change of binding energy between faces includes that of their potentials, and spectra wouldn't show it as it stands. Members can differ in their site and coverage, and their own records have the known errors."], "members": [{"member": "TiN(111), with a full layer of NH in the places of the next N", "note": "1s of F, bonded to Ti of the surface; its sort is unchecked against measurements", "r²SCAN": 683.89, "RPBE": 683.76, "PBEsol": 683.85}, {"member": "TiN(111), with a full layer of O in the places of the next N, and H on one O in three", "note": "1s of F, bonded to Ti of the surface; its sort is unchecked against measurements", "r²SCAN": 684.76, "RPBE": 684.66, "PBEsol": 684.71}], "agreement": {"margin": 0.1, "all methods": {"on_each_member's_sign": {"agree": 2, "disagree": 0}, "on_each_pair's_order": {"agree": 1, "disagree": 0}}, "RPBE against r²SCAN": {"on_each_member's_sign": {"agree": 2, "disagree": 0}, "on_each_pair's_order": {"agree": 1, "disagree": 0}, "mean_difference": -0.115, "mean_absolute_difference_as_percent_of_the_mean_size": 0.0, "mean_absolute_difference_in_changes_between_members_as_percent_of_their_mean_size": 3.4}, "PBEsol against r²SCAN": {"on_each_member's_sign": {"agree": 2, "disagree": 0}, "on_each_pair's_order": {"agree": 1, "disagree": 0}, "mean_difference": -0.045, "mean_absolute_difference_as_percent_of_the_mean_size": 0.0, "mean_absolute_difference_in_changes_between_members_as_percent_of_their_mean_size": 1.1}}}, {"quantity": "shift from free F2's F bonded to F, in eV", "methods_and_checks": ["Plane-wave PAW DFT in VASP 6.6.1, as the difference of total energies with and without a core hole, corrected on a surface for the hole's periodic images. Each functional takes the same structure, which r²SCAN+rVV10 in our DFT code relaxed, mostly from a learned potential's proposal. Each element's binding energies are tied to one measured line, so the functionals' agreement on their size shows little, and it's their changes between members that test them. The runs have a frozen core, and on our test molecules r²SCAN's 2p shifts of Al, Si, P and S were on average 6 to 7% larger than all-electron PySCF's, by up to 0.6 eV, and some metals' were off by as large a share or more. A small shift whose initial- and final-state parts nearly cancel can be off by a larger one. A member with unlike atoms of an element gives the sort that its note names. Unless the quantity names an element, that atom can be of another element from one member to the next, as the one that binds comes first. Outside metals each face has its own zero, its vacuum level, so a change of binding energy between faces includes that of their potentials, and spectra wouldn't show it as it stands. Members can differ in their site and coverage, and their own records have the known errors."], "members": [{"member": "TiN(111), with a full layer of NH in the places of the next N", "note": "1s of F, bonded to Ti of the surface; counted from free F2's F bonded to F; its sort is unchecked against measurements", "r²SCAN": -10.42, "RPBE": -10.53, "PBEsol": -10.45}, {"member": "TiN(111), with a full layer of O in the places of the next N, and H on one O in three", "note": "1s of F, bonded to Ti of the surface; counted from free F2's F bonded to F; its sort is unchecked against measurements", "r²SCAN": -8.5, "RPBE": -8.66, "PBEsol": -8.57}], "agreement": {"margin": 0.1, "all methods": {"on_each_member's_sign": {"agree": 2, "disagree": 0}, "on_each_pair's_order": {"agree": 1, "disagree": 0}}, "RPBE against r²SCAN": {"on_each_member's_sign": {"agree": 2, "disagree": 0}, "on_each_pair's_order": {"agree": 1, "disagree": 0}, "mean_difference": -0.135, "mean_absolute_difference_as_percent_of_the_mean_size": 1.4, "mean_absolute_difference_in_changes_between_members_as_percent_of_their_mean_size": 2.6}, "PBEsol against r²SCAN": {"on_each_member's_sign": {"agree": 2, "disagree": 0}, "on_each_pair's_order": {"agree": 1, "disagree": 0}, "mean_difference": -0.05, "mean_absolute_difference_as_percent_of_the_mean_size": 0.5, "mean_absolute_difference_in_changes_between_members_as_percent_of_their_mean_size": 2.1}}}, {"quantity": "shift from the substrate's own line, of a surface atom that the species has changed, in eV", "methods_and_checks": ["Plane-wave PAW DFT in VASP 6.6.1, as the difference of total energies with and without a core hole, corrected on a surface for the hole's periodic images. Each functional takes the same structure, which r²SCAN+rVV10 in our DFT code relaxed, mostly from a learned potential's proposal. Each element's binding energies are tied to one measured line, so the functionals' agreement on their size shows little, and it's their changes between members that test them. The runs have a frozen core, and on our test molecules r²SCAN's 2p shifts of Al, Si, P and S were on average 6 to 7% larger than all-electron PySCF's, by up to 0.6 eV, and some metals' were off by as large a share or more. A small shift whose initial- and final-state parts nearly cancel can be off by a larger one. A member with unlike atoms of an element gives the sort that its note names. Unless the quantity names an element, that atom can be of another element from one member to the next, as the one that binds comes first. Outside metals each face has its own zero, its vacuum level, so a change of binding energy between faces includes that of their potentials, and spectra wouldn't show it as it stands. Members can differ in their site and coverage, and their own records have the known errors."], "members": [{"member": "TiN(111), with a full layer of NH in the places of the next N", "note": "2p3/2 of surface Ti bonded to 3 N, and to 2 F of the species; its sort is unchecked against measurements", "r²SCAN": 1.56, "RPBE": 1.37, "PBEsol": 1.3}, {"member": "TiN(111), with a full layer of O in the places of the next N, and H on one O in three", "note": "2p3/2 of surface Ti bonded to 3 O, and to 2 F of the species; its sort is unchecked against measurements", "r²SCAN": 1.76, "RPBE": 1.6, "PBEsol": 1.56}], "agreement": {"margin": 0.1, "all methods": {"on_each_member's_sign": {"agree": 2, "disagree": 0}, "on_each_pair's_order": {"agree": 1, "disagree": 0}}, "RPBE against r²SCAN": {"on_each_member's_sign": {"agree": 2, "disagree": 0}, "on_each_pair's_order": {"agree": 1, "disagree": 0}, "mean_difference": -0.175, "mean_absolute_difference_as_percent_of_the_mean_size": 10.5, "mean_absolute_difference_in_changes_between_members_as_percent_of_their_mean_size": 15.0}, "PBEsol against r²SCAN": {"on_each_member's_sign": {"agree": 2, "disagree": 0}, "on_each_pair's_order": {"agree": 1, "disagree": 0}, "mean_difference": -0.23, "mean_absolute_difference_as_percent_of_the_mean_size": 13.9, "mean_absolute_difference_in_changes_between_members_as_percent_of_their_mean_size": 30.0}}}]}